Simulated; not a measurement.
{"title": "A matched pair for the selective deposition of HfO₂: HfCl₄, with EtI as the inhibitor, on W(110) and on Si₃N₄", "precursor": "HfCl₄ [hafnium tetrachloride]", "inhibitor": "EtI [iodoethane]", "series": ["Selective deposition: each precursor, after EtI [iodoethane], on two surfaces. The first is bare W(110), and the second is amorphous Si₃N₄ with 4.3 NH₂ and 4.3 NH per nm²", "Selective deposition: HfCl₄ [hafnium tetrachloride], after each inhibitor, on two surfaces. The first is bare W(110), and the second is amorphous Si₃N₄ with 4.3 NH₂ and 4.3 NH per nm²"], "method": "Plane-wave PAW DFT, on periodic slabs. Learned potentials quenched any glass and proposed the poses and paths, and r²SCAN+rVV10 refined the lowest, so it gives the structures, bond lengths and charges. The other functionals' energies are single points on those structures, with hybrids only where the slab has a gap. A lower pose or path may exist, and only a few sorts of first reaction were searched. On a layer those were up to three sorts at what is left of the surface, and one attack on the inhibitor.", "known_errors": "Such calculations failed our test of whether they predict a measured selectivity. A kinetic rule, which we fixed beforehand, turned their energies into a call of growth on one surface, on the other, or with no selectivity. It was right for 22 of 50 published cases (44%), where always saying “no selectivity” is right for 25. Of the 25 selective cases it got 6 and had 3 backwards, and it called 9 of the other 25 selective. Where all the functionals agreed it was right for 19 of 38. On 24 further cases it got 11, as does that same guess. This tests the slabs, the energies and that rule together, and says nothing of any one energy's accuracy. The simpler comparisons of rates that are given here weren't tested themselves, and neither they nor the methods' agreement should be read as a forecast of whether or where a film grows. Each surface is one small, ideal patch, which is taken to stay as it is. A rate is that of the most reactive site that was found, however scarce, so a face with few such sites can seem as reactive as one with many. Steps, grain boundaries, dirt, later reactions, the precursor's decomposition in the gas and the growth of nuclei are left out, so a ratio of first steps' rates isn't a film's selectivity. This method's transition states missed our check against measurements: r²SCAN+rVV10 put 18 of 19, mostly of small molecules on silicon and metals, lower against the gas than experiments do, and was off by 0.38 eV on average (76% of their mean size, or 3.7 decades in a rate at 250 °C), and rev-vdW-DF2 by 0.30 eV (59%). A second check judged r²SCAN+rVV10's mean errors by pass marks that we fixed beforehand. Its measurements are mostly of small molecules, and its desorptions mostly of weakly bound ones, near 200 K. The 55 free-energy barriers to desorption from metals were 22% off, mostly too high, which passes, but is no better than guessing one value for all (rev-vdW-DF2 was 30% off, mostly too low, and misses). Without Au and Ag r²SCAN+rVV10's error is 32%, which would miss. The 31 on bare oxides and graphite were 18% off, which passes (rev-vdW-DF2 was 29% off, and misses). The 20 prefactors of desorption were 1.5 decades off, mostly too high, which only just passes, but is no better than guessing one value for all. The 16 free-energy barriers to a first reaction on metals were 26% off, mostly too low, which misses (rev-vdW-DF2 was 26% off, mostly too low, and misses). The 14 free-energy barriers to a layer's decomposition on metals were 51% off, mostly too high, which misses, and is no better than guessing one value for all (rev-vdW-DF2 was 50% off, and misses). The worst was four times too high, in a perfect layer that left its fragments no free site, and 3 more layers gave no value. The 10 chances that a precursor reacts at a collision were 4.2 decades off, too high in 8, which misses, and is no better than guessing one value for all (rev-vdW-DF2 was 4.0 decades off, too high in 8, and misses). About half of those references are our estimates from the dose that saturates a face, whereas the calculation is for its best site. The 12 chances that H₂ or CH₄ reacts at a collision with a metal were 1.6 decades off, too high in 12, which passes (rev-vdW-DF2 was 1.0 decades off, too high in 10, and passes). The 43 full layers' densities were 27% off, which misses. On metals the outcome was right for 42 of 43 molecules that react on heating, and 18 of 27 that leave whole, which misses. Another 5 of its slowest cases hadn't ended. No rate was checked for a precursor of Mo, Ru or Hf, on a native oxide, or for any precursor on a layer. The Si₃N₄ slab isn't in its lowest form. The values here count from the slab as it was prepared, unless they say otherwise.", "definitions": "Energies are electronic ones, in eV, with no zero-point term. A binding energy, a top and a reaction energy count from the surface and the molecule apart, and are negative where they lie lower. A reaction's top is its highest saddle, or what stands in for one, and its products may lie higher still. Its barrier is that top above the whole molecule's bound state, as it's given. No barrier was searched between that state and the gas or a path's start, so the desorption barrier is taken as the binding's size. A reaction's values are those of the site where its path was followed, and its product may lie lower at another. A table of the fastest reaction's rates takes each method's own fastest at each temperature. But on a layer each reaction's way in from the gas was followed too, and gives the top where it's the harder step. A star marks what is bound to the surface, and ·H a molecule or ligand that has taken up a hydrogen.", "rates": {"about": "Rates are by transition-state theory, from each named method's energies on r²SCAN+rVV10's structures, with a value for each temperature. The spread is the range of the methods' logarithms. rev-vdW-DF2 and optB88-vdW are close kin, so their agreement shows little. Gases are ideal, with their translation, rigid rotation, symmetry number and spin. Calculated vibrations are r²SCAN+rVV10's harmonic ones, of the whole molecule and of the surface's light atoms that it engages. A small imaginary one counts as real, and any under 50 cm⁻¹ is raised to that. Vibrations from the clean face are r²SCAN+rVV10's harmonic ones for the same sort of state without the inhibitor, so they leave out any entropy that crowding takes. Estimated vibrations come from a rule of ours, which turns a gas's rigid motions into soft vibrations and is fitted to calculated ones, so their prefactors are only typical ones. On 919 calculated states, most of them outside that fit, it misses the free energy's thermal part by 12% on average (about 13-fold in a rate at 280 °C), and by far more with bulky ligands, so it's shifted to match a like calculated state where there is one. Every site is taken to cover 0.2 nm², to match the calculated one, to ignore its neighbours and to trap each molecule that strikes it while it's empty. Desorption follows from that by detailed balance. “At once” marks a constant over kT/h, about 10¹³ s⁻¹, where this theory fails and no spread is given. A reaction's rate is how fast an unreacted site is converted for good, if that were its only reaction. A product can fall back until its by-product leaves, or until a further step uses it up, which is assumed to take a second. Only the time that a site spends unreacted is counted, so a rate can exceed that step's. An H atom that splits off an arriving molecule on a metal is assumed not to return. The rate includes the wait for a molecule, so it can't exceed the collisions, and methods that all reach that limit may still differ on the barrier. Tunnelling, other conformers and a weakly bound molecule's free gliding are left out, so the spread isn't the whole error. These are single steps on an ideal face, and not rates of growth.", "celsius": [150, 250, 350], "pressures_Pa": {"precursor": 10, "inhibitor": 100}}, "surfaces": {"W(110)": {"is": "bare W(110)", "work_function_eV": {"r²SCAN+rVV10": 4.99}}, "Si₃N₄": {"is": "amorphous Si₃N₄ with 4.3 NH₂ and 4.3 NH per nm²", "note": "This is one patch of 1.2 nm² of one glass, whose sites differ from each other and from other patches'. Its top has tetrahedra that share an edge, which may be unusually reactive.", "slab's_band_edges_from_the_vacuum_eV": {"r²SCAN+rVV10": {"highest_filled": -4.53, "lowest_empty": -0.76}, "HSE06-D3(BJ)": {"highest_filled": -5.15, "lowest_empty": -0.75}}}}, "precursor_on_the_clean_surfaces": {"W(110)": {"whole_molecule": {"held_by": "4 bonds between its Hf and the face's W and 3 bonds between its Cl and the face's W", "shortest_distances_Å": {"its Hf to the face's W": 2.76, "its Cl to the face's W": 2.51}, "its_most_stretched_bond": "Hf–Cl, by 10%", "bader_charge_of_the_bound_molecule_e": -0.65, "binding_energy_eV": {"r²SCAN+rVV10": -3.09, "rev-vdW-DF2": -2.74, "optB88-vdW": -2.7, "spread": "0.39 eV (13%)"}, "vibrations": "calculated", "desorption": {"log10_prefactor_per_second_at_250_C": 17.4, "log10_rate_constant_per_second": {"r²SCAN+rVV10": [-18.1, -11.3, -6.7], "rev-vdW-DF2": [-14.0, -8.0, -3.9], "optB88-vdW": [-13.5, -7.6, -3.6], "spread": [4.6, 3.7, 3.1]}}}, "fastest_reaction_by_r²SCAN+rVV10_at_250_C": {"equation": "HfCl₄ → HfCl₃* + Cl*", "doubts": ["Some of these results are doubtful; see the notes after them."], "sort": "scission of its Hf–Cl bond", "lengths_at_its_top_Å": {"Hf–Cl, parting": 3.27}, "bader_charge_of_the_gas's_atoms_at_its_end_e": -1.16, "reaction_energy_eV": {"rev-vdW-DF2": -2.66, "optB88-vdW": -2.48}, "vibrations": "calculated", "log10_prefactor_per_second_at_250_C": 12.2, "notes_on_the_results": {"doubts": ["By r²SCAN+rVV10 at 250 °C its product mostly falls back, so its rate rests on the assumed further step, and would be higher if that is quicker, as when its parts move apart on the metal or one of them desorbs."]}}}, "Si₃N₄": {"cell": "1.16 nm², 105 atoms before the gas, 1×1 k-points and 510 eV", "whole_molecule": {"held_by": "2 bonds between its Hf and the face's N and 1 hydrogen bond between its Cl and the face's H", "shortest_distances_Å": {"its Hf to the face's N": 2.32, "its Cl to the face's H": 2.37}, "its_most_stretched_bond": "Hf–Cl, by 7%", "bader_charge_of_the_bound_molecule_e": -0.2, "binding_energy_eV": {"r²SCAN+rVV10": -2.08, "rev-vdW-DF2": -1.84, "optB88-vdW": -2.03, "HSE06-D3(BJ)": -2.35, "ωB97M-V": -2.29, "spread": "0.51 eV (25%)"}, "vibrations": "calculated", "desorption": {"log10_prefactor_per_second_at_250_C": 17.7, "log10_rate_constant_per_second": {"r²SCAN+rVV10": [-5.6, -1.1, 1.9], "rev-vdW-DF2": [-2.8, 1.1, 3.8], "optB88-vdW": [-5.0, -0.7, 2.3], "HSE06-D3(BJ)": [-8.9, -3.8, -0.3], "ωB97M-V": [-8.2, -3.2, 0.1], "spread": [6.1, 4.9, 4.1]}}}, "fastest_reaction_by_r²SCAN+rVV10_at_250_C": {"equation": "N–H* + HfCl₄ → N–HfCl₃* + HCl", "sort": "exchange of its Cl with the face's N–H", "lengths_at_its_top_Å": {"N–H, parting": 1.52, "Hf–Cl, parting": 4.18, "Hf–N, forming": 2.13}, "reaction_energy_with_the_by_product_in_the_gas_eV": {"r²SCAN+rVV10": -0.81, "rev-vdW-DF2": -0.64, "optB88-vdW": -0.76, "HSE06-D3(BJ)": -1.02, "ωB97M-V": -0.99, "spread": "0.38 eV (47%)"}, "desorption_barrier_of_the_by_product_eV": {"r²SCAN+rVV10": 0.48, "rev-vdW-DF2": 0.44, "optB88-vdW": 0.48, "HSE06-D3(BJ)": 0.49, "ωB97M-V": 0.37, "spread": "0.12 eV (25%)"}, "vibrations": "calculated", "log10_prefactor_per_second_at_250_C": 12.0}}}, "inhibitor_on_the_clean_surfaces": {"W(110)": {"whole_molecule": {"held_by": "2 bonds between its I and the face's W", "shortest_distances_Å": {"its I to the face's W": 2.81}, "its_most_stretched_bond": "C–I, by 4%", "bader_charge_of_the_bound_molecule_e": -0.06, "binding_energy_eV": {"r²SCAN+rVV10": -1.55, "rev-vdW-DF2": -1.33, "optB88-vdW": -1.3, "spread": "0.25 eV (16%)"}, "vibrations": "calculated", "desorption": {"log10_prefactor_per_second_at_250_C": 16.3, "log10_rate_constant_per_second": {"r²SCAN+rVV10": [-1.2, 2.2, 4.4], "rev-vdW-DF2": [1.4, 4.3, 6.2], "optB88-vdW": [1.8, 4.6, 6.5], "spread": [3.0, 2.4, 2.1]}}}, "fastest_reaction_by_r²SCAN+rVV10_at_250_C": {"equation": "EtI → C₂H₅* + I*", "sort": "a reaction in which its C–I bond parts", "lengths_at_its_top_Å": {"C–I, parting": 2.63}, "bader_charge_of_the_gas's_atoms_at_its_end_e": -1.0, "reaction_energy_eV": {"r²SCAN+rVV10": -3.79, "rev-vdW-DF2": -3.28, "optB88-vdW": -3.1, "spread": "0.69 eV (18%)"}, "vibrations": "calculated and estimated", "log10_prefactor_per_second_at_250_C": 13.6}, "other_reactions": [{"equation": "EtI → C₂H₄* + I* + H*, in which further bonds part too (one of its paths)", "r²SCAN+rVV10": {"reaction_energy_eV": -4.61}, "notes_on_the_results": {"doubts": ["Bonds other than its own changed too, and the energies include that."]}}, {"equation": "EtI → C₂H₄* + I* + H*, in which further bonds part too (one of its paths)", "r²SCAN+rVV10": {"reaction_energy_eV": -4.61}, "notes_on_the_results": {"doubts": ["Bonds other than its own changed too, and the energies include that."]}}]}, "Si₃N₄": {"cell": "1.16 nm², 105 atoms before the gas, 1×1 k-points and 510 eV", "whole_molecule": {"held_by": "no bond or hydrogen bond, going by distances", "shortest_distances_Å": {"its I to the face's H": 2.89}, "bader_charge_of_the_bound_molecule_e": -0.01, "binding_energy_eV": {"r²SCAN+rVV10": -0.6, "rev-vdW-DF2": -0.52, "optB88-vdW": -0.65, "HSE06-D3(BJ)": -0.71, "ωB97M-V": -0.62, "spread": "0.19 eV (32%)"}, "vibrations": "calculated", "desorption": {"log10_prefactor_per_second_at_250_C": 16.4, "log10_rate_constant_per_second": {"r²SCAN+rVV10": [10.5, 11.7, 12.4], "rev-vdW-DF2": [11.4, 12.4, 13.0], "optB88-vdW": [9.9, 11.1, 12.0], "HSE06-D3(BJ)": [9.2, 10.6, 11.5], "ωB97M-V": [10.2, 11.4, 12.2], "spread": [2.2, 1.8, 1.5]}}}, "fastest_reaction_by_r²SCAN+rVV10_at_250_C": {"equation": "N–H* + EtI → N–C₂H₅* + HI", "sort": "exchange of its I with the face's N–H", "lengths_at_its_top_Å": {"N–H, parting": 1.01, "C–I, parting": 2.81, "H–I, forming": 2.98, "C–N, forming": 2.2}, "reaction_energy_with_the_by_product_in_the_gas_eV": {"r²SCAN+rVV10": 0.26, "rev-vdW-DF2": 0.22, "optB88-vdW": 0.2, "HSE06-D3(BJ)": 0.2, "ωB97M-V": 0.18, "spread": "0.08 eV (31%)"}, "vibrations": "calculated", "log10_prefactor_per_second_at_250_C": 12.7}}}, "inhibitor_layers": {"W(110)": {"form": "a layer of C₂H₄ and I from EtI, held by C–W bonds (EtI → C₂H₄* + I* + ½ H₂)", "doubts": ["Some of these results are doubtful; see the notes after them."], "molecules_in_the_cell": 4, "molecules_per_nm2": 2.7, "height_Å": 2.7, "bonds_to_the_face_of_its_largest_fragment": {"C–W": {"for_each_molecule": 4.0, "mean_Å": 2.34}}, "share_of_the_face_hidden_from_above": 0.81, "widest_opening_from_above_Å": 1.7, "widest_opening_with_one_missing_Å": 4.5, "energy_of_adding_the_first_eV": {"r²SCAN+rVV10": -3.46, "optB88-vdW": -2.9}, "notes_on_the_results": {"doubts": ["A lone molecule's first product reacted further as DFT relaxed it, and the layer is of what it became. In a crowded layer that might not happen."]}}, "Si₃N₄": {"form": "a layer of C₂H₅ from EtI, held by C–N bonds, in place of some of the face's H (EtI + H* → C₂H₅* + HI)", "molecules_in_the_cell": 6, "molecules_per_nm2": 5.2, "height_Å": 2.8, "bonds_to_the_face": {"C–N": {"for_each_molecule": 1.0, "mean_Å": 1.46}}, "share_of_the_face_hidden_from_above": 0.79, "widest_opening_from_above_Å": 2.7, "widest_opening_with_one_missing_Å": 3.1, "face's_protons_left_in_the_cell": {"N–H": 9}, "energy_of_adding_the_first_eV": {"r²SCAN+rVV10": 0.18, "rev-vdW-DF2": 0.14, "optB88-vdW": 0.08, "HSE06-D3(BJ)": 0.11, "ωB97M-V": 0.08, "spread": "0.10 eV (56%)"}, "notes_on_the_results": {"doubts": ["By r²SCAN+rVV10 this form wouldn't be taken up in 100 s at 100 Pa and then stay for a second, between 100 and 300 °C, so the layer may not form.", "At 200 °C, with the inhibitor at 100 Pa and what it gives off at 0.1 Pa, this layer's free energy is about 0.3 eV a cell above that of a layer of 1 molecule, by r²SCAN+rVV10 and a lone molecule's thermal terms. So it would fill only with more of the inhibitor, or less of that gas."]}}}, "precursor_on_a_full_layer": {"W(110)": {"whole_molecule": {"held_by": "no bond or hydrogen bond, going by distances", "shortest_distances_Å": {"its Hf to an inhibitor's C": 3.34}, "height_of_its_Hf_above_the_undisturbed_layer's_highest_heavy_atom_Å": 2.7, "bader_charge_of_the_bound_molecule_e": -0.05, "binding_energy_eV": {"r²SCAN+rVV10": -0.56, "rev-vdW-DF2": -0.46, "optB88-vdW": -0.61, "spread": "0.15 eV (27%)"}, "vibrations": "estimated", "desorption": {"log10_prefactor_per_second_at_250_C": 16.5, "log10_rate_constant_per_second": {"r²SCAN+rVV10": [11.1, 12.1, 12.8], "rev-vdW-DF2": [12.4, "at once", "at once"], "optB88-vdW": [10.6, 11.7, 12.5], "spread": [1.8, null, null]}}}, "other_reactions": [{"equation": "HfCl₄ → HfCl₃* + Cl*", "doubts": ["Some of these results are doubtful; see the notes after them."], "notes_on_the_results": {"doubts": ["It rises to its products, with no saddle.", "At 250 °C its product mostly falls back.", "The search moved inhibitors by up to 2.4 Å across the face, and the energies include that. No barrier to those moves was calculated, so the layer may block more than this shows."]}}]}, "Si₃N₄": "It wasn't calculated, since this layer isn't shown to stay at any of these temperatures, by any of the methods."}, "precursor_on_a_layer_with_one_molecule_missing": {"W(110)": {"doubts": ["Some of these results are doubtful; see the notes after them."], "whole_molecule": {"held_by": "bonding of its Hf to the face's W and bonding of its Cl to the face's W", "shortest_distances_Å": {"its Cl to the face's W": 2.56, "its Hf to the face's W": 2.8}, "height_of_its_Hf_above_the_undisturbed_layer's_highest_heavy_atom_Å": 0.2, "bader_charge_of_the_bound_molecule_e": -0.65, "binding_energy_eV": {"r²SCAN+rVV10": -2.01, "rev-vdW-DF2": -1.67, "optB88-vdW": -1.61, "spread": "0.40 eV (20%)"}, "vibrations": "estimated", "desorption": {"log10_prefactor_per_second_at_250_C": 18.3, "log10_rate_constant_per_second": {"r²SCAN+rVV10": [-4.9, -0.4, 2.6], "rev-vdW-DF2": [-0.9, 2.8, 5.3], "optB88-vdW": [-0.1, 3.4, 5.8], "spread": [4.8, 3.8, 3.2]}}}, "fastest_reaction_by_r²SCAN+rVV10_at_250_C": {"equation": "[I]* + HfCl₄ → Cl* + [I]HfCl₃*, where the inhibitor's group is in square brackets", "doubts": ["Some of these results are doubtful; see the notes after them."], "sort": "an attack at the I that anchors the inhibitor, with a ligand going to the face's W", "lengths_at_its_top_Å": {"Hf–Cl, parting": 2.69, "Hf–I, forming": 3.38}, "reaction_energy_eV": {"r²SCAN+rVV10": -2.31, "rev-vdW-DF2": -1.98, "optB88-vdW": -1.93, "spread": "0.38 eV (16%)"}, "vibrations": "estimated", "log10_prefactor_per_second_at_250_C": 13.1, "notes_on_the_results": {"doubts": ["By r²SCAN+rVV10 at 250 °C its product mostly falls back, so its rate rests on the assumed further step, and would be higher if that is quicker.", "The surface without what leaves was built afresh from the undisturbed layer, which gave a lower form than the search's own. No path to that form was searched.", "The search met a form of the layer that lies 0.28 eV below the one that it was given, and its energies count from that."]}}, "other_reactions": [{"equation": "HfCl₄ → its products* (Hf–Cl parted)", "doubts": ["Some of these results are doubtful; see the notes after them."], "r²SCAN+rVV10": {"reaction_energy_eV": -1.85}, "notes_on_the_results": {"doubts": ["No barrier was found.", "At 250 °C its product mostly falls back.", "That nothing hinders its way from the gas is the learned potential's finding alone.", "The search met a form of the layer that lies 0.28 eV below the one that it was given, and its energies count from that."]}}], "notes_on_the_results": {"doubts": ["The search met a form of the layer that lies 0.28 eV below the one that it was given, and its energies count from that.", "The search moved inhibitors by up to 1.7 Å across the face, and the energies include that. No barrier to those moves was calculated, so the layer may block more than this shows."]}}, "Si₃N₄": "It wasn't calculated, since this layer isn't shown to stay at any of these temperatures, by any of the methods."}, "comparison": {"about": "These are calculated steps on ideal slabs, and no forecast of whether or where a film grows, even where the methods agree. A rule that we built on such steps called 22 of 50 published cases of selective deposition rightly (44%), where always saying “no selectivity” gets 25. What follows comes from the same states as the rates above. The precursor's uptake is how often an empty site gains it for at least a second. Where the bound molecule stays that long, every collision is assumed to count, less any that a calculated saddle before that state turns back. Otherwise it's the collisions times the chance of its likeliest reaction that leaves its central atom there. It has a range where a product can fall back or carry that atom off, or where the whole molecule, if it ignored its neighbours, would fill most sites but leaves within a second, as the further step that uses that state up takes a second or no time. Where r²SCAN+rVV10 has a by-product leave within that second, its calculated exit is the further step, and gives no range. By our own criterion the inhibitor stays where a lone molecule takes the layer's form within 100 s at 100 Pa, and then can't return to the gas within a second. A form that loses an H to a metal, or an acidic one to a bare metallic nitride's N or a metal's adsorbed O (whose hop to the metal is assumed), stays instead unless it's over 0.2 eV uphill in free energy, with that H adsorbed or gone as H₂ at 0.1 Pa, and always where we lack the H's energy. The layer is then taken to be complete, unless heat removes one of its molecules, or takes one over the top of a scission on a metal (other than a β hydrogen's), within a second, which may only thin it, and the precursor then has no rate. Nor has it where a form that wouldn't last crosses such a top, or loses one of two fragments other than H, sooner than it returns to the gas. Otherwise, where no form stays the surface is taken to be clean, though a few molecules may still break there, and where only another form does, whose layer wasn't calculated, the precursor has no rate. A layer is full by our own cut-off on what a further molecule gains, and a missing molecule's site is as it was before the inhibitor came. Further bonds, cross-links and reactions of a molecule's leftover ligands are left out, and only a few sorts of loss were searched. A form that has given off a by-product is assumed not to return, though on a hydroxylated oxide it might, by taking a neighbouring OH's proton.", "the_inhibitor's_fate": {"W(110)": {"note": "These leave out its decomposition, which has no calculated rate.", "r²SCAN+rVV10": ["stays as fragments unless it decomposes", "stays as fragments unless it decomposes", "stays as fragments unless it decomposes"], "rev-vdW-DF2": ["stays as fragments unless it decomposes", "stays as fragments unless it decomposes", "stays as fragments unless it decomposes"], "optB88-vdW": ["stays as fragments unless it decomposes", "stays as fragments unless it decomposes", "stays as fragments unless it decomposes"]}, "Si₃N₄": {"r²SCAN+rVV10": ["reacts too slowly to stay", "reacts too slowly to stay", "reacts too slowly to stay"], "rev-vdW-DF2": ["reacts too slowly to stay", "reacts too slowly to stay", "reacts too slowly to stay"], "optB88-vdW": ["reacts too slowly to stay", "reacts too slowly to stay", "reacts too slowly to stay"], "HSE06-D3(BJ)": ["reacts too slowly to stay", "reacts too slowly to stay", "reacts too slowly to stay"], "ωB97M-V": ["reacts too slowly to stay", "reacts too slowly to stay", "reacts too slowly to stay"]}}, "log10_of_the_precursor's_uptake_on_W(110)_over_that_on_Si₃N₄": {"without the inhibitor": {"r²SCAN+rVV10": [0.0, 0.0, 0.0], "rev-vdW-DF2": [0.0, 0.0, 0.0], "optB88-vdW": [0.0, 0.0, 0.0], "spread": [0.0, 0.0, 0.0]}}, "at_250_C": {"the inhibitor": "By r²SCAN+rVV10, on W(110) the inhibitor stays as fragments unless it decomposes, and on Si₃N₄ it reacts too slowly to stay. On W(110) the layer is of what a lone molecule went on to become (EtI → C₂H₄* + I* + ½ H₂) after scission of its C–I bond, which might not happen in a crowd. On W(110) no rate is given for the layer's loss by heat or H₂O.", "without the inhibitor": "By r²SCAN+rVV10, on W(110) the precursor binds by 3.1 eV and stays, and is assumed to be taken up at every collision, which is an upper limit, as any barrier on its way in is left out. On Si₃N₄ the precursor binds by 2.1 eV and stays, and is assumed to be taken up at every collision, which is an upper limit, as any barrier on its way in is left out. Its calculated uptake is within tenfold on the two by all 3 methods. It's over 1 s⁻¹ on both by all 3 methods."}}}